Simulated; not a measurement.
{"formula": "Ge", "space_group": "Fd-3m", "property": "a dopant's or impurity's charge states, levels and formation energy", "of": {"defect": "Sr on Ge's site"}, "series": ["Guests on Ge's site in Ge (Fd-3m)", "Sr on Ge's site in different crystals"], "results": {"r²SCAN": {"method": {"name": "r²SCAN supercell at one k-point, searched from several starting structures in PBEsol, corrected for its size, and set against HSE06's band edges, with the energies of the states that are stable or nearly so from a larger supercell of 128 atoms at four k-points", "program": "VASP 6.6.1 for the supercells and the alignment of the band edges, and our DFT code for the host's permittivities, gap in HSE06 and competing phases, with our own scripts for the search, the relaxations and the size correction", "known_error": "As it's run here, against 16 measured levels of s and p elements on a site (12 in Si or Ge), this method was 0.09 eV off on average, or 7% of the gap (34% at worst), where guessing mid-gap is 31% off. That passed our mark. It gave no value for 2 more. For impurities of all sorts it missed our pass mark in Ge, since it lacked over a fifth of the levels and it often mistook the change from one guest to another: 29 levels were 24% of the gap off on average, and mostly too high. The tests of the method as it's run here weren't blind: the calculation, and our rules for which values count, were refined after results on those cases had been seen, though nothing was fitted to them. Formation energies were checked only for 8 interstitial 3d metals in Si, and were 0.43 eV (16%) from measured ones on average, and mostly too low.", "formation_energies": "They are VASP's, all lowered by 0.05 eV, which is our DFT code's difference from it on single points at a charge of −1, each with its own elements. That is because VASP's PAW files here are lighter."}, "values": {"host_band_gap_in_HSE06_eV": 0.76, "stable_charges": [0, -1, -2], "further_charges_may_be_stable": true, "transition_levels": [{"charges": "0/-1", "above_valence_band_eV": 0.23, "below_conduction_band_eV": 0.53}, {"charges": "-1/-2", "above_valence_band_eV": 0.41, "below_conduction_band_eV": 0.35}], "formation_energy_with_fermi_level_at_valence_band_top_eV": {"0": 3.86, "-1": 4.09, "-2": 4.5}, "formation_energy_with_fermi_level_in_mid_gap_eV": 3.71, "growth_for_these_energies": {"favours_the_defect": "most", "chemical_potentials_from_elements_at_0_K_eV": {"Sr": -1.68, "Ge": 0.0}, "in_equilibrium_with": ["solid SrGe₂ from the Materials Project"]}, "unpaired_electrons": {"0": 0, "-1": 1, "-2": 0}, "capture_of_a_carrier": {"check_of_the_relaxation_energy": {"method": "r²SCAN in VASP, on its own structures, corrected for each cell's size", "in_the_first_supercell_at_one_k_point_eV": 0.3, "in_128_atoms_with_four_k_points_eV": 0.01, "note": "With those four the defect's level is a partly filled band, which can hide a real Jahn–Teller distortion, so that cell's value may itself be too low.", "doubt": "With the atoms held in the first supercell, that method's carrier may be mixed with its band, so that value isn't settled."}, "doubt": "In r²SCAN a larger supercell with four k-points makes the relaxation energy 97% lower. With those four the defect's level is a partly filled band, which can hide a real Jahn–Teller distortion, so that cell's value may itself be too low. Neither cell's value is known to be right. This capture's own is the first cell's, so it and the distance, Huang–Rhys factor, barrier and emission that go with it can't be trusted. The zero-phonon line doesn't depend on it.", "charge_before": -2, "captures": "hole", "zero_phonon_line_eV": 0.41, "relaxation_energy_eV": null, "mean_phonon_energy_meV": null, "huang_rhys_factor": null, "classical_barrier_to_nonradiative_capture_eV": null, "emission_peak_if_radiative_eV": null, "emission_width_at_300_K_eV": null}}, "bader_charges": {"method": "Bader's partition of r²SCAN's density in our DFT code, on VASP's structures and spins, in units of e. They are usually much smaller than formal charges.", "by_the_cell's_charge": {"0": {"guest": 1.32, "atom_that_it_replaces": 0.0, "nearest_neighbours": [{"element": "Ge", "count": 6, "mean_charge": -0.17, "in_the_perfect_crystal": 0.0}]}, "−1": {"guest": 1.32, "atom_that_it_replaces": 0.0, "nearest_neighbours": [{"element": "Ge", "count": 6, "mean_charge": -0.19, "in_the_perfect_crystal": 0.0}]}, "−2": {"guest": 1.32, "atom_that_it_replaces": 0.0, "nearest_neighbours": [{"element": "Ge", "count": 7, "mean_charge": -0.22, "in_the_perfect_crystal": 0.0}]}}}, "second_code": {"method": "Our DFT code repeated the stable states in r²SCAN as single points on VASP's structures and spins, with its own PAW files and its own energies of the elements. It then searched each for a lower electronic state, with the spin free and the atoms held. The structures, the band edges, any change in a larger supercell and any hydrogen-like estimate are taken from the first calculation, so those aren't checked.", "levels_above_valence_band": {"(0/−1)": {"VASP_eV": 0.23, "dft_eV": 0.22, "difference_as_percent_of_the_gap": -1.1}, "(−1/−2)": {"VASP_eV": 0.41, "dft_eV": 0.4, "difference_as_percent_of_the_gap": -1.1}}, "formation_energy_from_the_elements_in_mid_gap": {"VASP_eV": 2.08, "dft_eV": 2.03, "difference_as_percent": -2.4}, "search_by_charge": {"0": "It found no state more than 0.05 eV lower.", "−1": "It found no state more than 0.05 eV lower.", "−2": "It found no state more than 0.05 eV lower."}}, "g0w0": {"method": "Our DFT code ran G₀W₀ from r²SCAN, without spin–orbit coupling, on the host's own cell, with a k-mesh of 4×4×4, and on the defect's closed shells, with the supercell's 54 sites and one k-point. A closed shell's quasiparticle gives the level with the atoms held, and our own code corrects that for the cell's size, taking its charge as a point. VASP's energy of the relaxation that follows is added where an electron leaves, and subtracted where one arrives. A level that takes several electrons at once is the mean of its steps. These levels weren't converged in the cell's size or checked against measurements, and a d or f level can depend strongly on the functional from which G₀W₀ starts.", "host's_gap_eV": 0.74, "levels": {"(0/−1)": {"r²SCAN's_level_as_percent_of_HSE06's_gap": 30, "G₀W₀'s_level_above_its_valence_band_eV": 0.33, "as_percent_of_its_gap": 44, "steps": [{"from_charge": 0, "to_charge": -1, "G₀W₀'s_level_with_the_atoms_held_eV": 0.9, "r²SCAN's_relaxation_energy_eV": 0.17, "change_in_a_larger_supercell_eV": -0.4}]}, "(−1/−2)": {"r²SCAN's_level_as_percent_of_HSE06's_gap": 54, "G₀W₀'s_level_above_its_valence_band_eV": 0.43, "as_percent_of_its_gap": 58, "steps": [{"from_charge": -2, "to_charge": -1, "G₀W₀'s_level_with_the_atoms_held_eV": 0.33, "r²SCAN's_relaxation_energy_eV": 0.3, "change_in_a_larger_supercell_eV": -0.19, "doubt": "With the atoms held in the first supercell, the carrier may be mixed with its band, so this relaxation energy isn't settled, and the level is less sure."}]}}}}, "HSE06": {"method": {"name": "HSE06 supercell at one k-point, with the atoms relaxed from where r²SCAN left them after a search in PBEsol, and corrected for its size, with r²SCAN's changes of energy in a larger supercell of 128 atoms at four k-points", "program": "Our DFT code, after the semilocal runs in VASP 6.6.1, with our own scripts for the search, the relaxations and the size correction", "known_error": "As it's run here, against 18 measured levels of s and p elements on a site (13 in Si or Ge), this method was 0.08 eV off on average, or 9% of the gap (36% at worst), and mostly too high, where guessing mid-gap is 32% off. That passed our mark. For impurities of all sorts it missed our pass mark in Ge, since it lacked over a fifth of the levels and it often mistook the change from one guest to another: 30 levels were 24% of the gap off on average, and mostly too high. The tests of the method as it's run here weren't blind: the calculation, and our rules for which values count, were refined after results on those cases had been seen, though nothing was fitted to them."}, "values": {"host_band_gap_eV": 0.76, "stable_charges": [0, -1, -2], "further_charges_may_be_stable": true, "transition_levels": [{"charges": "0/-1", "above_valence_band_eV": 0.23, "below_conduction_band_eV": 0.53}, {"charges": "-1/-2", "above_valence_band_eV": 0.35, "below_conduction_band_eV": 0.41}], "capture_of_a_carrier": {"check_of_the_relaxation_energy": {"method": "r²SCAN in VASP, on its own structures, corrected for each cell's size", "in_the_first_supercell_at_one_k_point_eV": 0.26, "in_128_atoms_with_four_k_points_eV": 0.13, "note": "If the defect's level is nearly degenerate, those four can hide a real Jahn–Teller distortion, and that cell's value may itself be too low."}, "doubt": "In r²SCAN a larger supercell with four k-points makes the relaxation energy 50% lower. If the defect's level is nearly degenerate, those four can hide a real Jahn–Teller distortion, and that cell's value may itself be too low. Neither cell's value is known to be right. This capture's own is the first cell's, so it and the distance, Huang–Rhys factor, barrier and emission that go with it can't be trusted. The zero-phonon line doesn't depend on it.", "charge_before": -1, "captures": "electron", "zero_phonon_line_eV": 0.41, "relaxation_energy_eV": 0.31, "mean_phonon_energy_meV": 15, "huang_rhys_factor": null, "classical_barrier_to_nonradiative_capture_eV": null, "emission_peak_if_radiative_eV": null, "emission_width_at_300_K_eV": null}}}, "DD-RSH-CAM": {"method": {"name": "DD-RSH-CAM supercell at one k-point, with the atoms relaxed from where r²SCAN left them after a search in PBEsol, and corrected for its size, with r²SCAN's changes of energy in a larger supercell of 128 atoms at four k-points", "program": "Our DFT code, after the semilocal runs in VASP 6.6.1, with our own scripts for the search, the relaxations and the size correction", "known_error": "As it's run here, against 16 measured levels of s and p elements on a site (13 in Si or Ge), this method was 0.10 eV off on average, or 10% of the gap (42% at worst), and mostly too high, where guessing mid-gap is 31% off. That passed our mark. It gave no value for 2 more. For impurities of all sorts it missed our pass mark in Ge, since it lacked over a fifth of the levels and it often mistook the change from one guest to another: 30 levels were 23% of the gap off on average, and mostly too high. The tests of the method as it's run here weren't blind: the calculation, and our rules for which values count, were refined after results on those cases had been seen, though nothing was fitted to them."}, "values": {"host_band_gap_eV": 0.71, "stable_charges": [0, -1, -2], "further_charges_may_be_stable": true, "transition_levels": [{"charges": "0/-1", "above_valence_band_eV": 0.19, "below_conduction_band_eV": 0.52}, {"charges": "-1/-2", "above_valence_band_eV": 0.33, "below_conduction_band_eV": 0.38}], "capture_of_a_carrier": {"check_of_the_relaxation_energy": {"method": "r²SCAN in VASP, on its own structures, corrected for each cell's size", "in_the_first_supercell_at_one_k_point_eV": 0.26, "in_128_atoms_with_four_k_points_eV": 0.13, "note": "If the defect's level is nearly degenerate, those four can hide a real Jahn–Teller distortion, and that cell's value may itself be too low."}, "doubt": "In r²SCAN a larger supercell with four k-points makes the relaxation energy 50% lower. If the defect's level is nearly degenerate, those four can hide a real Jahn–Teller distortion, and that cell's value may itself be too low. Neither cell's value is known to be right. This capture's own is the first cell's, so it and the distance, Huang–Rhys factor, barrier and emission that go with it can't be trusted. The zero-phonon line doesn't depend on it.", "charge_before": -1, "captures": "electron", "zero_phonon_line_eV": 0.38, "relaxation_energy_eV": 0.27, "mean_phonon_energy_meV": 15, "huang_rhys_factor": null, "classical_barrier_to_nonradiative_capture_eV": null, "emission_peak_if_radiative_eV": null, "emission_width_at_300_K_eV": null}}}}, "formation_energy_from_the_elements_in_mid_gap": {"about": "The guest comes from its element at 0 K, and any atom that it replaces returns to its own, so no compound limits their chemical potentials. The Fermi level is in the middle of HSE06's gap, and each method has its own lowest charge there. The elements have r²SCAN's structures and magnetic orders in each method, but for weak moments and moves worth under 0.05 eV, and any change that r²SCAN found in a larger supercell is added in each. Unless it's noted otherwise, the r²SCAN and rev-vdW-DF2 values are VASP's, shifted by our DFT code's difference from it on single points in r²SCAN. The HSE06 value comes from the same code and supercells as its levels, with no dispersion forces. The rev-vdW-DF2 value comes from single points in VASP on r²SCAN's structures and spins, at each charge within 0.5 eV of the lowest in r²SCAN. HSE06's and rev-vdW-DF2's formation energies haven't been checked against measurements. The charge in mid-gap is −1 in r²SCAN, −2 in HSE06, −2 in rev-vdW-DF2.", "r²SCAN": {"program": "VASP, shifted towards our DFT code", "charge": -1, "energy_eV": 2.03}, "HSE06": {"program": "our DFT code", "charge": -2, "energy_eV": 2.33, "by_charge_with_fermi_level_at_valence_band_top_eV": {"0": 2.5, "−1": 2.74, "−2": 3.09}}, "rev-vdW-DF2": {"program": "VASP, shifted towards our DFT code", "charge": -2, "energy_eV": 1.34}, "agreement": {"on_the_sign": "they agree", "spread_eV": 0.99, "spread_as_percent_of_the_mean_size": 52}}, "explaining_quantities": {"about": "These are for the first supercell, and the charges that came out stable, except those whose energy is only an estimate. Each functional relaxes from the last one's structure, and stops once it's predicted to gain under 8 meV more (16 in r²SCAN, after its first step), so distances may be a few hundredths of an Å off its own minimum, or still the last one's. One k-point can split bonds that should be equal, by as much as 6% for a soft centre in a narrow gap, and so a splitting of that size doesn't show a real distortion. A guest's move off its site may be false too. Orbitals are Kohn–Sham ones at the supercell's one k-point, which misses the band edges, and count from that functional's own valence-band top with no correction for the cell's charge, so they aren't transition levels. The nearest atoms needn't all be bonded.", "host_band_edges_on_r²SCAN's_structure_with_the_mean_potentials_aligned": {"r²SCAN": {"valence_band_top_eV": 0.0, "conduction_band_bottom_eV": 0.39}, "HSE06": {"valence_band_top_eV": -0.14, "conduction_band_bottom_eV": 0.62}}, "host_static_permittivity_in_r²SCAN_principal_values": [17.6, 17.6, 17.6], "r²SCAN": {"moments_and_shares": "within VASP's atomic spheres", "nearest_atoms_of_the_replaced_atom_Å": {"Ge": [2.45, 2.45, 2.46, 2.46]}, "by_charge": {"0": {"nearest_atoms_Å": {"Ge": [2.81, 2.89, 3.04, 3.05, 3.23, 3.26, 3.44, 3.45, 3.47, 3.49]}, "guest_off_its_site_Å": 1.36, "largest_move_of_a_host_atom_Å": 1.27, "the_cell's_moment_μB": 0, "highest_filled_orbital": {"eV": -0.38, "percent_on_the_guest": 2}, "lowest_empty_orbital": {"eV": 0.57, "percent_on_the_guest": 4}}, "-1": {"nearest_atoms_Å": {"Ge": [2.82, 2.92, 3.01, 3.02, 3.19, 3.2]}, "guest_off_its_site_Å": 1.32, "largest_move_of_a_host_atom_Å": 1.5, "the_cell's_moment_μB": 1, "moment_on_the_guest_μB": 0.04, "highest_filled_orbital": {"eV": 0.2, "percent_on_the_guest": 5}, "lowest_empty_orbital": {"eV": 0.47, "percent_on_the_guest": 6}}, "-2": {"nearest_atoms_Å": {"Ge": [2.86, 2.9, 2.95, 2.96, 3.11, 3.24, 3.27]}, "largest_move_of_a_host_atom_Å": 1.71, "the_cell's_moment_μB": 0, "highest_filled_orbital": {"eV": -0.05, "percent_on_the_guest": 5}, "lowest_empty_orbital": {"eV": 1.01, "percent_on_the_guest": 2}}}}, "HSE06": {"moments_and_shares": "Hirshfeld's and Voronoi's, in our DFT code", "nearest_atoms_of_the_replaced_atom_Å": {"Ge": [2.45, 2.45, 2.46, 2.46]}, "by_charge": {"0": {"nearest_atoms_Å": {"Ge": [2.81, 2.89, 3.03, 3.04, 3.24, 3.26, 3.44, 3.45, 3.46, 3.48]}, "guest_off_its_site_Å": 1.36, "largest_move_of_a_host_atom_Å": 1.25, "the_cell's_moment_μB": 0, "highest_filled_orbital": {"eV": -0.41, "percent_on_the_guest": 6}, "lowest_empty_orbital": {"eV": 0.88, "percent_on_the_guest": 4}}, "-1": {"nearest_atoms_Å": {"Ge": [2.82, 2.91, 3.01, 3.01, 3.18, 3.19]}, "guest_off_its_site_Å": 1.32, "largest_move_of_a_host_atom_Å": 1.49, "the_cell's_moment_μB": 1, "moment_on_the_guest_μB": 0.06, "highest_filled_orbital": {"eV": 0.2, "percent_on_the_guest": 4}, "lowest_empty_orbital": {"eV": 0.71, "percent_on_the_guest": 5}}, "-2": {"nearest_atoms_Å": {"Ge": [2.86, 2.91, 2.93, 2.97, 3.1, 3.21, 3.27]}, "largest_move_of_a_host_atom_Å": 1.71, "the_cell's_moment_μB": 0, "highest_filled_orbital": {"eV": -0.09, "percent_on_the_guest": 4}, "lowest_empty_orbital": {"eV": 1.37, "percent_on_the_guest": 2}}}}, "DD-RSH-CAM": {"moments_and_shares": "Hirshfeld's and Voronoi's, in our DFT code", "nearest_atoms_of_the_replaced_atom_Å": {"Ge": [2.45, 2.45, 2.46, 2.46]}, "by_charge": {"0": {"nearest_atoms_Å": {"Ge": [2.81, 2.88, 3.02, 3.03, 3.22, 3.25, 3.42, 3.43, 3.45, 3.46]}, "guest_off_its_site_Å": 1.38, "largest_move_of_a_host_atom_Å": 1.27, "the_cell's_moment_μB": 0, "highest_filled_orbital": {"eV": -0.42, "percent_on_the_guest": 2}, "lowest_empty_orbital": {"eV": 0.8, "percent_on_the_guest": 4}}, "-1": {"nearest_atoms_Å": {"Ge": [2.82, 2.91, 3.0, 3.0, 3.17, 3.18]}, "guest_off_its_site_Å": 1.35, "largest_move_of_a_host_atom_Å": 1.51, "the_cell's_moment_μB": 1, "moment_on_the_guest_μB": 0.06, "highest_filled_orbital": {"eV": 0.2, "percent_on_the_guest": 4}, "lowest_empty_orbital": {"eV": 0.64, "percent_on_the_guest": 4}}, "-2": {"nearest_atoms_Å": {"Ge": [2.86, 2.9, 2.93, 2.96, 3.09, 3.19, 3.25]}, "largest_move_of_a_host_atom_Å": 1.73, "the_cell's_moment_μB": 0, "highest_filled_orbital": {"eV": -0.09, "percent_on_the_guest": 4}, "lowest_empty_orbital": {"eV": 1.25, "percent_on_the_guest": 4}}}}}, "structure": {"host": {"relaxed_in": "r²SCAN", "relaxed_by": "our DFT code", "origin_choice": 2, "cell": {"a": 5.676}, "sites": [["Ge", "8a", 0.125, 0.125, 0.125]], "starting_structure": "a measured one from the Crystallography Open Database"}, "defect_in_r²SCAN": {"supercell_vectors_Å": [[8.515, -8.515, 0.0], [8.515, 0.0, 8.515], [0.0, -8.515, 8.515]], "the_16_nearest_atoms_from_the_guest_by_charge_Å": {"0": [["Ge", 1.96, -2.01, 0.06], ["Ge", -2.01, 1.96, 0.67], ["Ge", 1.33, 0.92, -2.57], ["Ge", -0.97, -1.37, -2.55], ["Ge", 0.17, 2.79, 1.62], ["Ge", -2.83, -0.22, 1.6], ["Ge", 3.09, -0.31, 1.48], ["Ge", 1.58, 1.13, 2.85], ["Ge", 0.25, -3.13, 1.48], ["Ge", -1.18, -1.63, 2.85], ["Ge", -2.59, 2.55, -1.59], ["Ge", 2.94, 2.5, -1.44], ["Ge", -2.55, -2.99, -1.45], ["Ge", 1.63, 3.99, 0.03], ["Ge", 0.19, -0.24, 4.35], ["Ge", -4.04, -1.67, 0.03]], "-1": [["Ge", 1.99, -2.01, 0.1], ["Ge", -1.94, 1.92, 1.04], ["Ge", 1.48, 0.82, -2.49], ["Ge", -0.85, -1.5, -2.48], ["Ge", 0.36, 2.62, 1.77], ["Ge", -2.65, -0.38, 1.75], ["Ge", 3.21, -0.43, 1.58], ["Ge", 0.4, -3.23, 1.57], ["Ge", 1.78, 1.01, 3.0], ["Ge", -2.4, 2.38, -1.35], ["Ge", -1.04, -1.8, 2.99], ["Ge", 3.08, 2.39, -1.34], ["Ge", -2.42, -3.11, -1.34], ["Ge", 1.76, 3.86, 0.16], ["Ge", -3.89, -1.79, 0.15], ["Ge", 0.34, -0.37, 4.46]], "-2": [["Ge", -1.81, 2.19, 0.37], ["Ge", -1.73, -0.41, -2.29], ["Ge", 1.9, -1.61, 1.57], ["Ge", 0.67, 1.94, -2.13], ["Ge", -0.49, -2.2, 2.15], ["Ge", 2.38, 0.81, 2.05], ["Ge", 2.36, -2.09, -0.88], ["Ge", -3.26, 0.86, 1.92], ["Ge", -3.23, -1.97, -0.99], ["Ge", -1.92, -0.62, 3.38], ["Ge", -1.89, -3.44, 0.52], ["Ge", -0.55, 3.62, 1.94], ["Ge", 0.89, 2.24, 3.37], ["Ge", -0.53, -2.01, -3.72], ["Ge", 0.91, -3.45, -2.33], ["Ge", 2.27, 3.53, -0.97]]}}}, "notes": {"on all the methods": ["Charges from 0 to −2 were calculated, in a supercell of 54 atoms whose images lie 12.0 Å apart. There, at one mean-value k-point, away from Γ, VASP relaxed 50 defect structures with PBEsol, and then, with r²SCAN, the best at each charge that the defect held. A relaxation stops, often at its first step in the second functional, once it is predicted to gain under 4 meV more in the first or 8 meV in the second (16 after its first step), and that gain is counted. One that runs out of steps may have up to 50 meV left. The size correction (after Kumagai and Oba) uses a static permittivity of 17.6. Across a direct gap of only 0.35 eV that permittivity may be too large, and so the correction too small. Of the structures in PBEsol, 36 began from random distortions, at charges of 0, −1 and −2, and one of these came to no usable end. Where PBEsol left other forms near the best there, the lowest few were relaxed in r²SCAN too. Last, three in PBEsol began from the best structure of a nearby charge. That stage, with its finds carried to nearby charges, lowered the first supercell's own state by 0.41 eV at −2. Since the first supercell's size can decide between close structures, six more of them, at charges of 0, −1 and −2, were relaxed in r²SCAN in a larger one too. No clearly lower state came of that.", "No run was made at a positive charge, since the search stops where PBEsol shows no level of the defect's own for more holes, so such a state isn't ruled out.", "At a charge of 0 and −1 the larger supercell changed the energy by far more than is usual, so the two cells may have relaxed to different structures, and the energies and levels there are less sure.", "Only the nearest neighbours are listed, so longer bonds may be left out.", "Every value leaves out spin–orbit coupling, which in r²SCAN narrows the host's gap by 0.09 eV (26%).", "The host was relaxed with its symmetry kept. On a coarser k-mesh that both codes took, VASP's gap with the supercell's PAW files differs from our DFT code's in HSE06 by −0.033 eV (−4.3%), and in DD-RSH-CAM by −0.028 eV (−4.0%).", "DD-RSH-CAM's share of exact exchange comes from the electronic permittivity in r²SCAN, and wasn't made self-consistent. Fitted to the screening in the random-phase approximation on r²SCAN's bands, its inverse range is 1.20 Å⁻¹.", "On r²SCAN's lattice Ge's conduction-band bottom lies at Γ in r²SCAN, and in HSE06 the valleys at Γ and L are level to within 0.01 eV. A shallow donor's estimate takes the mass at Γ, which is much lighter, so it is too shallow.", "The search can still miss a lower structure. In 91 settled defects of a random sample, twelve further random starting structures at each charge that they held lowered the least energy at some Fermi level by over 0.1 eV in 11, in r²SCAN's first supercell. The median of those falls was 0.4 eV (17% of the gap), and the largest 1.9 eV. Counting unstable charges too, 27 of 424 states fell by over 0.1 eV. This record's values include no such further random structures.", "At a charge of −2, the stage with random starts replaced the search's earlier state, for a gain of under 0.5 eV. That earlier state may not have gone on to any larger supercell or hybrid, where it could be the lower. ", "To scale any error here, 0.1 eV is 13% of this crystal's gap in HSE06. The tests and other runs of ours that the methods' notes cite mostly used earlier builds of the programs."], "on r²SCAN": ["Aligned by the mean electrostatic potential, HSE06's valence-band top lies 0.14 eV below r²SCAN's, and its conduction-band bottom 0.23 eV above r²SCAN's, whose gap is 0.39 eV with the supercell's settings. Unless it is said below, a deep level stays put while those edges move, so its depth changes by that edge's shift.", "With r²SCAN, VASP also relaxed the states that are stable or nearly so in a larger supercell, of 128 atoms whose images lie 16.1 Å apart, and corrected them likewise. That changed their energies by +0.99 eV at 0, +0.59 eV at −1 and +0.40 eV at −2. In that cell they and the perfect crystal were last relaxed with four k-points in place of one, which by itself changed their energies by up to 0.46 eV. The results include those changes, while the structures and the relaxation that follows a capture are the first cell's. Any other charge takes the change of the nearest one that was repeated. Counting from the valence-band top, the first cell alone gave (0/−2) at 0.61 eV. A still larger cell might move (0/−1), (−1/−2) and the formation energy by up to as much again, either way.", "At a charge of −2, it has 7 Ge at 2.86 to 3.27 Å, where Ge had 4 Ge at 2.46 Å, and lies 1.3 Å off the site, and one Ge atom has moved 1.7 Å away from the defect's site. At a charge of −1, with one unpaired electron and 37% of the atoms' spin on three Ge, it has 6 Ge at 2.82 to 3.20 Å, where Ge had 4 Ge at 2.46 Å, and lies 1.3 Å off the site, and one Ge atom has moved 1.5 Å away from the defect's site. At a charge of 0, it has 6 Ge at 2.81 to 3.26 Å, where Ge had 4 Ge at 2.46 Å, and lies 1.4 Å off the site, and one Ge atom has moved 1.3 Å away from the defect's site.", "At a charge of −2 the defect can capture a hole from the valence-band top, which frees 0.41 eV. The atoms then move, by 7.9 amu^½ Å in mass-weighted distance. Any error in HSE06's gap passes into these energies. With the atoms held, the captured hole's level lies near its band as the supercell's own run has that, which needn't be at the edge from which these energies count. So it may be mixed with that band's states, which would weaken the forces, and the relaxation energy, the phonons' energy, the Huang–Rhys factor, the barrier and any emission aren't settled. In our tests of an earlier version of this method in GaN, emission peaks were 0.15 to 0.9 eV too low, or 4 to 26% of its gap. In r²SCAN a larger supercell with four k-points makes the relaxation energy 97% lower. With those four the defect's level is a partly filled band, which can hide a real Jahn–Teller distortion, so that cell's value may itself be too low. Neither cell's value is known to be right. This capture's own is the first cell's, so it and the distance, Huang–Rhys factor, barrier and emission that go with it can't be trusted. The zero-phonon line doesn't depend on it.", "The supercell's shape and volume were held, and the strain around this Sr reaches its images, so the formation energies may be too high or too low.", "The charge −1 is stable by only 0.09 eV, which is within this method's error, so it may not be stable at all.", "The chemical potentials rest on energies at 0 K in r²SCAN, by our DFT code, of the elements, the host and any competing phases, each relaxed within its symmetry and searched for lower magnetic states in small cells. Those phases were picked from lists of known and predicted crystals by earlier calculations and learned potentials' estimates, so one may have been missed. Unmeasured cells that seem to be only the host with a little of the guest weren't counted."], "on HSE06": ["Our DFT code then relaxed the perfect cell and three of the defect's structures in HSE06, on the same lattice. The perfect cell's atoms hardly moved. The valence-band top is the perfect cell's highest level, moved by HSE06's step from its k-point to the true top, and the gap of 0.8 eV is HSE06's by our DFT code.", "At each structure's end our DFT code searched for a lower electronic state, with the net spin free. The atoms were held in that search, so it can miss a state that is lower only once they have moved. For the states that count it found none more than 0.03 eV lower.", "With r²SCAN, VASP also relaxed the states that are stable or nearly so in a larger supercell, of 128 atoms whose images lie 16.1 Å apart, and corrected them likewise. That changed their energies by +0.99 eV at 0, +0.59 eV at −1 and +0.40 eV at −2. In that cell they and the perfect crystal were last relaxed with four k-points in place of one, which by itself changed their energies by up to 0.46 eV. HSE06 wasn't run in that cell, and its energies at those charges are given the same changes. A still larger cell might move a level by up to as much again, either way. Any other charge takes the change of the nearest one that was repeated.", "As the Fermi level rises through the gap, the defect's charge goes from 0 to −1, then −2. (0/−1) lies 0.23 eV above the valence-band top and 0.53 eV below the conduction-band bottom. (−1/−2) lies 0.35 eV above the valence-band top and 0.41 eV below the conduction-band bottom. No positive state was found to be stable in the gap.", "Counting from the valence-band top, the study from r²SCAN's energies, in the same gap, has (0/−1) at 0.23 eV; (−1/−2) at 0.41 eV.", "At a charge of −2, it has 7 Ge at 2.86 to 3.27 Å, where Ge had 4 Ge at 2.46 Å, and lies 1.3 Å off the site, and one Ge atom has moved 1.7 Å away from the defect's site. At a charge of −1, with one unpaired electron, it has 6 Ge at 2.82 to 3.19 Å, where Ge had 4 Ge at 2.46 Å, and lies 1.3 Å off the site, and one Ge atom has moved 1.5 Å away from the defect's site. At a charge of 0, it has 6 Ge at 2.81 to 3.26 Å, where Ge had 4 Ge at 2.46 Å, and lies 1.4 Å off the site, and one Ge atom has moved 1.3 Å away from the defect's site.", "The defect's own relaxation in HSE06 gained 0.01 eV at 0, 0.01 eV at −1 and 0.01 eV at −2.", "At a charge of −1 the defect can capture an electron from the conduction-band bottom, which frees 0.41 eV. The atoms then move, by 7.4 amu^½ Å in mass-weighted distance, and give 0.31 eV to phonons. Of that relaxation, 0.03 eV is the correction for the cell's size. The motion and its forces are only those within the cell. By the forces that set off that motion, the phonons' mean energy is 15 meV. Any error in HSE06's gap passes into these energies. This hybrid's light, as it's calculated here, wasn't checked against measurement. In r²SCAN a larger supercell with four k-points makes the relaxation energy 50% lower. If the defect's level is nearly degenerate, those four can hide a real Jahn–Teller distortion, and that cell's value may itself be too low. Neither cell's value is known to be right. This capture's own is the first cell's, so it and the distance, Huang–Rhys factor, barrier and emission that go with it can't be trusted. The zero-phonon line doesn't depend on it.", "The charge −1 is stable by only 0.06 eV, which is within this method's error, so it may not be stable at all."], "on DD-RSH-CAM": ["Our DFT code then relaxed the perfect cell and three of the defect's structures in DD-RSH-CAM, on the same lattice. The perfect cell's atoms hardly moved. The valence-band top is the perfect cell's highest level, moved by DD-RSH-CAM's step from its k-point to the true top, and the gap of 0.7 eV is DD-RSH-CAM's by our DFT code. DD-RSH-CAM's share of exact exchange falls from 100% at short range to 6% at long range, which is the inverse of the crystal's electronic permittivity, and is half way between at 0.4 Å.", "At each structure's end our DFT code searched for a lower electronic state, with the net spin free. The atoms were held in that search, so it can miss a state that is lower only once they have moved. For the states that count it found none more than 0.03 eV lower.", "With r²SCAN, VASP also relaxed the states that are stable or nearly so in a larger supercell, of 128 atoms whose images lie 16.1 Å apart, and corrected them likewise. That changed their energies by +0.99 eV at 0, +0.59 eV at −1 and +0.40 eV at −2. In that cell they and the perfect crystal were last relaxed with four k-points in place of one, which by itself changed their energies by up to 0.46 eV. DD-RSH-CAM wasn't run in that cell, and its energies at those charges are given the same changes. A still larger cell might move a level by up to as much again, either way. Any other charge takes the change of the nearest one that was repeated.", "As the Fermi level rises through the gap, the defect's charge goes from 0 to −1, then −2. (0/−1) lies 0.19 eV above the valence-band top and 0.52 eV below the conduction-band bottom. (−1/−2) lies 0.33 eV above the valence-band top and 0.38 eV below the conduction-band bottom. No positive state was found to be stable in the gap.", "Counting from the valence-band top, the study from r²SCAN's energies, in HSE06's gap of 0.8 eV, has (0/−1) at 0.23 eV; (−1/−2) at 0.41 eV. That puts (0/−1) 0.53 eV and (−1/−2) 0.35 eV below HSE06's conduction-band bottom.", "At a charge of −2, it has 7 Ge at 2.86 to 3.25 Å, where Ge had 4 Ge at 2.46 Å, and lies 1.3 Å off the site, and one Ge atom has moved 1.7 Å away from the defect's site. At a charge of −1, with one unpaired electron and 39% of the atoms' spin on four Ge, it has 6 Ge at 2.82 to 3.18 Å, where Ge had 4 Ge at 2.46 Å, and lies 1.4 Å off the site, and one Ge atom has moved 1.5 Å away from the defect's site. At a charge of 0, it has 8 Ge at 2.81 to 3.43 Å, where Ge had 4 Ge at 2.46 Å, and lies 1.4 Å off the site, and one Ge atom has moved 1.3 Å away from the defect's site.", "The defect's own relaxation in DD-RSH-CAM gained 0.02 eV at 0, 0.02 eV at −1 and 0.02 eV at −2.", "At a charge of −1 the defect can capture an electron from the conduction-band bottom, which frees 0.38 eV. The atoms then move, by 7.6 amu^½ Å in mass-weighted distance, and give 0.27 eV to phonons. Of that relaxation, 0.03 eV is the correction for the cell's size. The motion and its forces are only those within the cell. By the forces that set off that motion, the phonons' mean energy is 15 meV. Any error in DD-RSH-CAM's gap passes into these energies. This hybrid's light, as it's calculated here, wasn't checked against measurement. In r²SCAN a larger supercell with four k-points makes the relaxation energy 50% lower. If the defect's level is nearly degenerate, those four can hide a real Jahn–Teller distortion, and that cell's value may itself be too low. Neither cell's value is known to be right. This capture's own is the first cell's, so it and the distance, Huang–Rhys factor, barrier and emission that go with it can't be trusted. The zero-phonon line doesn't depend on it.", "The charge −1 is stable by only 0.07 eV, which is within this method's error, so it may not be stable at all."]}, "run_times": ["HSE06 single point, with a search for lower states, in our DFT code (54 atoms): 136 s on 8 vCPUs (AMD EPYC).", "HSE06 relaxation, with a search for lower states, in our DFT code, 5 runs (54 atoms): 59 to 466 s each on 8 vCPUs (AMD EPYC, Intel Xeon).", "HSE06 band edges of the host in our DFT code (2 atoms): 6 s on 16 vCPUs (AMD EPYC).", "DD-RSH-CAM single point, with a search for lower states, in our DFT code (54 atoms): 165 s on 8 vCPUs (AMD EPYC).", "DD-RSH-CAM relaxation, with a search for lower states, in our DFT code, 5 runs (54 atoms): 87 to 570 s each on 8 vCPUs (AMD EPYC, Intel Xeon).", "DD-RSH-CAM band edges of the host in our DFT code (2 atoms): 5 s on 16 vCPUs (AMD EPYC).", "HSE06 single point, with a search for lower states, in our DFT code (54 atoms): 10 s on one H100.", "DD-RSH-CAM single point, with a search for lower states, in our DFT code (54 atoms): 14 s on one H200.", "HSE06 single point of a reference in our DFT code, 2 runs (1 to 2 atoms): 14 to 16 s each on 8 vCPUs (AMD EPYC, Intel Xeon).", "r²SCAN single point, with a search for lower states, in our DFT code, 4 runs (54 atoms): 27 to 92 s each on 8 vCPUs (AMD EPYC, Intel Xeon).", "r²SCAN single point of a reference in our DFT code, 2 runs (1 to 2 atoms): 4 to 6 s each on 8 vCPUs (AMD EPYC, Intel Xeon).", "G₀W₀ of the host in our DFT code (2 atoms): 5 s on 16 vCPUs (AMD EPYC).", "G₀W₀ of a doped supercell in our DFT code, 2 runs (54 atoms): 55 to 82 s each on 16 vCPUs (AMD EPYC)."]}